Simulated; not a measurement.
{"material": "Si/Si₀.₈₄₃₇₅Ge₀.₁₅₆₂₅ on Si₀.₉₀₆₂₅Ge₀.₀₉₃₇₅(001)", "family": "junctions of silicon, germanium and tin", "design": {"substrate": "Si0.90625Ge0.09375", "face": "001", "first": "Si", "second": "Si0.84375Ge0.15625"}, "junction": "Si/Si₀.₈₄₃₇₅Ge₀.₁₅₆₂₅ on Si₀.₉₀₆₂₅Ge₀.₀₉₃₇₅(001)", "substrate": "Si0.90625Ge0.09375", "face": "001", "method": "VASP. Each layer is strained to the substrate's lattice and relaxed in r²SCAN+rVV10. Its band edges are HSE06's, plus the shift that spin–orbit coupling gives the valence edge in r²SCAN. A superlattice of the two, relaxed in r²SCAN, lines them up. An alloy's conduction edge is the centre of its lowest unfolded valley. Its valence edge comes from the centre of its cell's three top levels, split again by the standard three-band formula, with its parents' calculated splitting under this strain and the cell's own strength of spin–orbit coupling.", "check_against_measurements": {"summary": "Against 19 measured junctions on (001), the barrier for holes missed by 0.10 eV on average, which passed narrowly. Most were measured by only one laboratory each, 17 have pure silicon as one side, and only three differ in tin, by up to 10%. The four barriers for electrons all join silicon to alloys with at most 35% germanium, so those in germanium-rich or tin alloys are unchecked, as are junctions of germanium with its tin alloys, the (110) face and the gaps.", "properties": {"barrier for holes": {"bar": "met", "least_change_taken_as_resolved": "0.2 eV"}, "barrier for electrons": {"bar": "missed, with only four measured junctions against the six needed, though those were 0.05 eV off on average", "least_change_taken_as_resolved": "0.2 eV"}}}, "limits": "The atoms are at rest and the interfaces abrupt. Each layer is taken as coherent and uniform, whether or not it could be grown so. This method's gaps are mostly too small, by up to about 0.3 eV in cubic III–V compounds, 0.5 in cubic II–VI ones and 0.9 in ZnO, so it can close a narrow gap that is really open. Against the centre of the top levels in cells of 256 atoms, in r²SCAN without spin–orbit coupling, an alloy's valence edge was mostly within 0.04 eV, but up to 0.12 too low in alloys of very unlike anions, whose highest, partly localised level lay up to 0.18 above it. The small cell also mixes the valleys, so the conduction edge can lie 0.3 eV above the cell's lowest level, and is then uncertain by about 0.1.", "definition": "A barrier is the step in energy that a carrier meets in passing from the first layer into the second, as the mean of the superlattice's two interfaces. For electrons it is the second layer's conduction edge less the first's, and for holes the first layer's valence edge less the second's.", "barriers_eV": {"HSE06": {"electrons": 0.102, "holes": -0.099}, "HSE06 with spin–orbit coupling": {"electrons": 0.102, "holes": -0.123}}, "alignment_as_calculated": "of type II, with electrons in the first layer and holes in the second, whose edges lie 0.94 eV apart, though its smaller barrier is near enough to zero for the method's error to change the type", "first_layer": {"material": "Si", "cell": "four atoms", "unstrained_a_by_Vegards_law_A": 5.432, "mean_strain_in_plane_percent": 0.37, "strain_along_growth_axis_percent": -0.28, "mean_tensile_stress_in_plane_GPa": 0.7, "mean_bond_lengths_A": {"Si–Si": 2.356}, "band_gap_eV": {"HSE06": 1.074, "HSE06 with spin–orbit coupling": 1.067}, "HSE06_valleys_above_conduction_edge_eV": {"Δ": [0.06, 0.06, -0.0], "X": [0.21, 0.21, 0.15], "L": [1.11, 1.11, 1.11, 1.11], "Γ": [2.19]}, "r2SCAN_splitting_of_top_two_valence_bands_eV": 0.04, "structure_before_relaxing": {"cell_A": [[3.855, 0.0, 0.0], [0.0, 3.855, 0.0], [0.0, 0.0, 5.413]], "symbols": ["Si", "Si", "Si", "Si"], "positions_A": [[0.0, 0.0, 0.677], [1.928, 0.0, 2.03], [1.928, 1.928, 3.383], [0.0, 1.928, 4.737]]}, "structure_after_relaxing": {"cell_A": [[3.855, 0.0, 0.0], [0.0, 3.855, 0.0], [0.0, 0.0, 5.417]], "symbols": ["Si", "Si", "Si", "Si"], "positions_A": [[-0.0, -0.0, 0.677], [1.928, -0.0, 2.031], [1.928, 1.928, 3.385], [0.0, 1.928, 4.74]]}}, "second_layer": {"material": "Si0.84375Ge0.15625", "cell": "one special quasirandom structure of 32 atoms", "unstrained_a_by_Vegards_law_A": 5.466, "mean_strain_in_plane_percent": -0.26, "strain_along_growth_axis_percent": 0.06, "mean_tensile_stress_in_plane_GPa": -0.3, "mean_bond_lengths_A": {"Ge–Ge": 2.43, "Si–Ge": 2.386, "Si–Si": 2.353}, "band_gap_eV": {"HSE06": 1.076, "HSE06 with spin–orbit coupling": 1.046}, "HSE06_valleys_above_conduction_edge_eV": {"Δ": [0.0, 0.0, 0.03], "X": [0.1, 0.07, 0.12], "L": [0.91, 0.91, 0.91, 0.92], "Γ": [2.11]}, "splitting_of_top_two_valence_bands_from_its_parents_under_this_strain_eV": 0.021, "small_cells_own_highest_level_above_the_valence_edge_eV": -0.001, "structure_before_relaxing": {"cell_A": [[7.71, 0.0, 0.0], [0.0, 7.71, 0.0], [0.0, 0.0, 10.958]], "symbols": ["Si", "Si", "Si", "Si", "Si", "Si", "Si", "Si", "Si", "Si", "Si", "Ge", "Si", "Si", "Si", "Ge", "Ge", "Si", "Si", "Si", "Si", "Si", "Si", "Si", "Si", "Ge", "Si", "Si", "Si", "Si", "Si", "Ge"], "positions_A": [[0.0, 0.0, 0.685], [1.928, 0.0, 2.055], [1.928, 1.928, 3.424], [0.0, 1.928, 4.794], [0.0, 0.0, 6.164], [1.928, 0.0, 7.534], [1.928, 1.928, 8.904], [0.0, 1.928, 10.273], [0.0, 3.855, 0.685], [1.928, 3.855, 2.055], [1.928, 5.783, 3.424], [0.0, 5.783, 4.794], [0.0, 3.855, 6.164], [1.928, 3.855, 7.534], [1.928, 5.783, 8.904], [0.0, 5.783, 10.273], [3.855, 0.0, 0.685], [5.783, 0.0, 2.055], [5.783, 1.928, 3.424], [3.855, 1.928, 4.794], [3.855, 0.0, 6.164], [5.783, 0.0, 7.534], [5.783, 1.928, 8.904], [3.855, 1.928, 10.273], [3.855, 3.855, 0.685], [5.783, 3.855, 2.055], [5.783, 5.783, 3.424], [3.855, 5.783, 4.794], [3.855, 3.855, 6.164], [5.783, 3.855, 7.534], [5.783, 5.783, 8.904], [3.855, 5.783, 10.273]]}, "structure_after_relaxing": {"cell_A": [[7.71, 0.0, 0.0], [0.0, 7.71, 0.0], [0.0, 0.0, 10.938]], "symbols": ["Si", "Si", "Si", "Si", "Si", "Si", "Si", "Si", "Si", "Si", "Si", "Ge", "Si", "Si", "Si", "Ge", "Ge", "Si", "Si", "Si", "Si", "Si", "Si", "Si", "Si", "Ge", "Si", "Si", "Si", "Si", "Si", "Ge"], "positions_A": [[0.001, 0.024, 0.704], [1.907, 0.01, 2.076], [1.924, 1.93, 3.433], [0.004, 1.927, 4.797], [0.003, 0.027, 6.173], [1.931, 0.011, 7.515], [1.927, 1.928, 8.884], [0.004, 1.925, 10.252], [0.024, 3.831, 0.683], [1.93, 3.844, 2.054], [1.947, 5.779, 3.402], [0.003, 5.783, 4.795], [-0.0, 3.828, 6.167], [1.927, 3.845, 7.509], [1.923, 5.783, 8.838], [0.004, 5.786, 10.25], [3.855, 0.029, 0.7], [5.804, 0.011, 2.077], [5.786, 1.908, 3.454], [3.852, 1.924, 4.79], [3.852, 0.004, 6.152], [5.779, 0.011, 7.516], [5.783, 1.932, 8.889], [3.851, 1.948, 10.23], [3.831, 3.827, 0.677], [5.78, 3.845, 2.055], [5.763, 5.803, 3.423], [3.851, 5.787, 4.788], [3.855, 3.851, 6.146], [5.783, 3.845, 7.51], [5.787, 5.78, 8.843], [3.852, 5.761, 10.228]]}}, "superlattice_before_relaxing": {"cell_A": [[7.71, 0.0, 0.0], [0.0, 7.71, 0.0], [0.0, 0.0, 32.657]], "symbols": ["Si", "Si", "Si", "Si", "Si", "Si", "Si", "Si", "Si", "Si", "Si", "Si", "Si", "Si", "Si", "Si", "Si", "Si", "Si", "Si", "Si", "Si", "Si", "Si", "Si", "Si", "Si", "Si", "Si", "Si", "Si", "Si", "Si", "Si", "Si", "Si", "Si", "Si", "Si", "Si", "Si", "Si", "Si", "Si", "Si", "Si", "Si", "Si", "Si", "Si", "Si", "Si", "Si", "Si", "Si", "Si", "Si", "Si", "Si", "Ge", "Si", "Si", "Si", "Ge", "Ge", "Si", "Si", "Si", "Si", "Si", "Si", "Si", "Si", "Ge", "Si", "Si", "Si", "Si", "Si", "Ge", "Si", "Si", "Si", "Si", "Si", "Si", "Si", "Ge", "Ge", "Si", "Si", "Si", "Si", "Ge", "Si", "Si"], "positions_A": [[0.0, 0.0, 0.677], [1.928, 0.0, 2.031], [1.928, 1.928, 3.385], [0.0, 1.928, 4.74], [0.0, 0.0, 6.094], [1.928, 0.0, 7.448], [1.928, 1.928, 8.802], [0.0, 1.928, 10.156], [0.0, 0.0, 11.511], [1.928, 0.0, 12.865], [1.928, 1.928, 14.219], [0.0, 1.928, 15.573], [0.0, 3.855, 0.677], [1.928, 3.855, 2.031], [1.928, 5.783, 3.385], [0.0, 5.783, 4.74], [0.0, 3.855, 6.094], [1.928, 3.855, 7.448], [1.928, 5.783, 8.802], [0.0, 5.783, 10.156], [0.0, 3.855, 11.511], [1.928, 3.855, 12.865], [1.928, 5.783, 14.219], [0.0, 5.783, 15.573], [3.855, 0.0, 0.677], [5.783, 0.0, 2.031], [5.783, 1.928, 3.385], [3.855, 1.928, 4.74], [3.855, 0.0, 6.094], [5.783, 0.0, 7.448], [5.783, 1.928, 8.802], [3.855, 1.928, 10.156], [3.855, 0.0, 11.511], [5.783, 0.0, 12.865], [5.783, 1.928, 14.219], [3.855, 1.928, 15.573], [3.855, 3.855, 0.677], [5.783, 3.855, 2.031], [5.783, 5.783, 3.385], [3.855, 5.783, 4.74], [3.855, 3.855, 6.094], [5.783, 3.855, 7.448], [5.783, 5.783, 8.802], [3.855, 5.783, 10.156], [3.855, 3.855, 11.511], [5.783, 3.855, 12.865], [5.783, 5.783, 14.219], [3.855, 5.783, 15.573], [0.001, 0.024, 16.955], [1.907, 0.01, 18.326], [1.924, 1.93, 19.684], [0.004, 1.927, 21.047], [0.003, 0.027, 22.423], [1.931, 0.011, 23.766], [1.927, 1.928, 25.134], [0.004, 1.925, 26.502], [0.024, 3.831, 16.933], [1.93, 3.844, 18.304], [1.947, 5.779, 19.652], [0.003, 5.783, 21.046], [7.71, 3.828, 22.418], [1.927, 3.845, 23.76], [1.923, 5.783, 25.088], [0.004, 5.786, 26.5], [3.855, 0.029, 16.951], [5.804, 0.011, 18.327], [5.786, 1.908, 19.704], [3.852, 1.924, 21.041], [3.852, 0.004, 22.402], [5.779, 0.011, 23.766], [5.783, 1.932, 25.14], [3.851, 1.948, 26.481], [3.831, 3.827, 16.927], [5.78, 3.845, 18.305], [5.763, 5.803, 19.673], [3.851, 5.787, 21.039], [3.855, 3.851, 22.396], [5.783, 3.845, 23.76], [5.787, 5.78, 25.093], [3.852, 5.761, 26.478], [0.001, 0.024, 27.893], [1.907, 0.01, 29.264], [1.924, 1.93, 30.622], [0.004, 1.927, 31.985], [0.024, 3.831, 27.871], [1.93, 3.844, 29.242], [1.947, 5.779, 30.59], [0.003, 5.783, 31.984], [3.855, 0.029, 27.889], [5.804, 0.011, 29.265], [5.786, 1.908, 30.642], [3.852, 1.924, 31.979], [3.831, 3.827, 27.865], [5.78, 3.845, 29.243], [5.763, 5.803, 30.611], [3.851, 5.787, 31.977]]}, "superlattice_after_relaxing": {"cell_A": [[7.71, 0.0, 0.0], [0.0, 7.71, 0.0], [0.0, 0.0, 32.657]], "symbols": ["Si", "Si", "Si", "Si", "Si", "Si", "Si", "Si", "Si", "Si", "Si", "Si", "Si", "Si", "Si", "Si", "Si", "Si", "Si", "Si", "Si", "Si", "Si", "Si", "Si", "Si", "Si", "Si", "Si", "Si", "Si", "Si", "Si", "Si", "Si", "Si", "Si", "Si", "Si", "Si", "Si", "Si", "Si", "Si", "Si", "Si", "Si", "Si", "Si", "Si", "Si", "Si", "Si", "Si", "Si", "Si", "Si", "Si", "Si", "Ge", "Si", "Si", "Si", "Ge", "Ge", "Si", "Si", "Si", "Si", "Si", "Si", "Si", "Si", "Ge", "Si", "Si", "Si", "Si", "Si", "Ge", "Si", "Si", "Si", "Si", "Si", "Si", "Si", "Ge", "Ge", "Si", "Si", "Si", "Si", "Ge", "Si", "Si"], "positions_A": [[0.006, 0.021, 0.7], [1.933, 0.002, 2.045], [1.932, 1.929, 3.396], [-0.0, 1.928, 4.743], [-0.0, -0.001, 6.096], [1.927, -0.0, 7.451], [1.928, 1.927, 8.805], [-0.001, 1.927, 10.157], [-0.002, -0.0, 11.511], [1.926, -0.001, 12.861], [1.921, 1.926, 14.212], [0.004, 1.924, 15.584], [0.0, 3.834, 0.702], [1.935, 3.852, 2.038], [1.929, 5.781, 3.391], [-0.0, 5.782, 4.742], [-0.0, 3.855, 6.097], [1.927, 3.855, 7.451], [1.928, 5.783, 8.805], [-0.001, 5.784, 10.157], [-0.0, 3.855, 11.508], [1.923, 3.857, 12.864], [1.923, 5.785, 14.217], [0.004, 5.786, 15.584], [3.85, -0.002, 0.677], [5.778, 0.002, 2.035], [5.778, 1.927, 3.392], [3.856, 1.927, 4.75], [3.855, -0.002, 6.099], [5.783, -0.0, 7.451], [5.782, 1.927, 8.804], [3.856, 1.928, 10.159], [3.857, 0.0, 11.514], [5.784, -0.002, 12.871], [5.79, 1.931, 14.221], [3.851, 1.948, 15.552], [3.855, 3.857, 0.669], [5.776, 3.852, 2.037], [5.781, 5.783, 3.388], [3.856, 5.782, 4.745], [3.856, 3.856, 6.099], [5.783, 3.855, 7.451], [5.782, 5.782, 8.804], [3.856, 5.783, 10.16], [3.855, 3.855, 11.514], [5.787, 3.857, 12.865], [5.788, 5.779, 14.226], [3.851, 5.765, 15.562], [0.001, 0.0, 16.951], [1.907, 0.003, 18.326], [1.925, 1.931, 19.676], [0.004, 1.927, 21.041], [0.003, 0.029, 22.421], [1.931, 0.012, 23.762], [1.927, 1.928, 25.131], [0.004, 1.925, 26.498], [0.024, 3.855, 16.929], [1.931, 3.851, 18.302], [1.948, 5.779, 19.657], [0.003, 5.783, 21.048], [7.71, 3.826, 22.415], [1.927, 3.844, 23.756], [1.923, 5.784, 25.083], [0.003, 5.786, 26.496], [3.855, 0.006, 16.942], [5.804, 0.004, 18.327], [5.786, 1.908, 19.697], [3.852, 1.924, 21.036], [3.852, 0.006, 22.4], [5.779, 0.012, 23.763], [5.783, 1.932, 25.136], [3.852, 1.948, 26.476], [3.831, 3.85, 16.919], [5.779, 3.852, 18.303], [5.762, 5.802, 19.678], [3.851, 5.787, 21.041], [3.855, 3.85, 22.394], [5.783, 3.844, 23.757], [5.787, 5.78, 25.088], [3.852, 5.761, 26.473], [0.001, 0.025, 27.889], [1.906, 0.012, 29.261], [1.924, 1.93, 30.621], [0.005, 1.929, 31.989], [0.024, 3.83, 27.867], [1.93, 3.842, 29.238], [1.948, 5.779, 30.582], [0.004, 5.781, 31.976], [3.855, 0.03, 27.885], [5.804, 0.012, 29.263], [5.787, 1.908, 30.643], [3.851, 1.923, 31.979], [3.831, 3.827, 27.862], [5.78, 3.843, 29.239], [5.762, 5.802, 30.604], [3.85, 5.787, 31.966]]}, "run_times": ["r²SCAN+rVV10 relaxation of a strained layer in VASP, 2 runs (4 to 32 atoms): 62 to 1,264 s each on 16 vCPUs (AMD EPYC).", "r²SCAN and HSE06 levels of a strained layer in VASP, 2 runs (4 to 32 atoms): 26 to 1,020 s each on 16 vCPUs (AMD EPYC).", "r²SCAN levels of a strained layer, without and with spin–orbit coupling, in VASP, 2 runs (4 to 32 atoms): 30 to 331 s each on 16 vCPUs (AMD EPYC, Intel Xeon).", "r²SCAN relaxation of the superlattice in VASP (96 atoms): 214 s on 60 vCPUs (Intel Xeon)."]}